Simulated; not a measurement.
{"series": "Se on Si's site in different crystals", "what_changes": "the host, in order of its band gap", "about": "These values are gathered from the members' own records, and the series may have further members that aren't given here. A pair of members is compared in the methods that have both. The methods disagree on it if two put it in opposite orders, each by more than any stated margin, and it's otherwise too close to tell if one is within that margin. Signs are counted likewise. A percentage is null where the mean size is within the margin. Agreement between methods doesn't show that they're right.", "quantities": [{"quantity": "the donor level, at which it stops being positive, in eV below the conduction-band bottom", "methods_and_checks": ["Each member is one guest atom in a supercell at one k-point, corrected for the cell's size, and usually by a larger cell in r²SCAN, which in narrow gaps has four. With VASP its structures were searched for in PBEsol and relaxed in r²SCAN, with rVV10 where that is named. The hybrids HSE06 and DD-RSH-CAM, in our DFT code, start mainly from those and from each other's, and r²SCAN's levels are set against HSE06's band edges, so the three aren't independent. Spin–orbit coupling is left out. Where an element has several sites, members may be on different ones. A value that isn't settled is left out, and the members' own records have further doubts. On 104 measured levels r²SCAN was 14% of the gap off on average, which passed our mark. It missed on 3d metals on a site and in Ge. On 105 measured levels HSE06 was 13% of the gap off on average, which passed our mark. It missed on 3d metals on a site, on interstitials and in Ge. On 98 measured levels DD-RSH-CAM was 16% of the gap off on average, which passed our mark. It missed on 3d metals on a site, on interstitials, in Ge, on single acceptors, on interstitial hydrogen and on 3d metals. The tests of the method as it's run here weren't blind: the calculation, and our rules for which values count, were refined after results on those cases had been seen, though nothing was fitted to them. In earlier blind tests against measurement, all three passed our mark on hydrogen and missed it on single donors, and r²SCAN passed it on 3d metals and missed it on single acceptors. A level in the gap is never negative, so the tally of signs says nothing here."], "members": [{"member": "MoSi2 (P6_222)", "r²SCAN": 0.24, "HSE06": 0.26, "DD-RSH-CAM": 0.19}, {"member": "RuSi (P2_13)", "note": "A hydrogen-like model gives it in r²SCAN. It isn't settled in HSE06 and DD-RSH-CAM.", "r²SCAN": 0.01}, {"member": "Si (Fd-3m)", "r²SCAN": 0.3, "HSE06": 0.29, "DD-RSH-CAM": 0.3}], "agreement": {"margin": 0.05, "all methods": {"on_each_member's_sign": {"agree": 2, "disagree": 0}, "on_each_pair's_order": {"agree": 0, "disagree": 0, "too_close_to_tell": 1}}, "HSE06 against r²SCAN": {"on_each_member's_sign": {"agree": 2, "disagree": 0}, "on_each_pair's_order": {"agree": 0, "disagree": 0, "too_close_to_tell": 1}, "mean_difference": 0.005, "mean_absolute_difference_as_percent_of_the_mean_size": 5.6, "mean_absolute_difference_in_changes_between_members_as_percent_of_their_mean_size": 50.0}, "DD-RSH-CAM against r²SCAN": {"on_each_member's_sign": {"agree": 2, "disagree": 0}, "on_each_pair's_order": {"agree": 1, "disagree": 0}, "mean_difference": -0.025, "mean_absolute_difference_as_percent_of_the_mean_size": 9.3, "mean_absolute_difference_in_changes_between_members_as_percent_of_their_mean_size": 83.3}}}, {"quantity": "formation energy from the elements at 0 K, with the Fermi level in mid-gap, in eV", "methods_and_checks": ["The guest comes from its element at 0 K, and any atom that it replaces returns to its own, so no compound limits their chemical potentials. The Fermi level is in the middle of HSE06's gap, and each method has its own lowest charge there. The elements have r²SCAN's structures and magnetic orders in each method, but for weak moments and moves worth under 0.05 eV, and any change that r²SCAN found in a larger supercell is added in each. Unless it's noted otherwise, the r²SCAN and rev-vdW-DF2 values are VASP's, shifted by our DFT code's difference from it on single points in r²SCAN. The HSE06 value comes from the same code and supercells as its levels, with no dispersion forces. The rev-vdW-DF2 value comes from single points in VASP on r²SCAN's structures and spins, at each charge within 0.5 eV of the lowest in r²SCAN. HSE06's and rev-vdW-DF2's formation energies haven't been checked against measurements."], "members": [{"member": "MoSi2 (P6_222)", "note": "The charge in mid-gap is +1 in r²SCAN, +2 in HSE06, 0 in rev-vdW-DF2.", "r²SCAN": 3.29, "HSE06": 3.37, "rev-vdW-DF2": 2.93}, {"member": "RuSi (P2_13)", "r²SCAN": 2.59, "HSE06": 2.83, "rev-vdW-DF2": 2.46}, {"member": "Si (Fd-3m)", "r²SCAN": 1.22, "HSE06": 1.3, "rev-vdW-DF2": 1.17}], "agreement": {"margin": 0.1, "all methods": {"on_each_member's_sign": {"agree": 3, "disagree": 0}, "on_each_pair's_order": {"agree": 3, "disagree": 0}}, "HSE06 against r²SCAN": {"on_each_member's_sign": {"agree": 3, "disagree": 0}, "on_each_pair's_order": {"agree": 3, "disagree": 0}, "mean_difference": 0.133, "mean_absolute_difference_as_percent_of_the_mean_size": 5.6, "mean_absolute_difference_in_changes_between_members_as_percent_of_their_mean_size": 7.7}, "rev-vdW-DF2 against r²SCAN": {"on_each_member's_sign": {"agree": 3, "disagree": 0}, "on_each_pair's_order": {"agree": 3, "disagree": 0}, "mean_difference": -0.18, "mean_absolute_difference_as_percent_of_the_mean_size": 7.6, "mean_absolute_difference_in_changes_between_members_as_percent_of_their_mean_size": 15.0}}}]}